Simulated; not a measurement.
{"formula": "Ag2BiSbTe4", "space_group": "P2/m", "property": "Bader charges", "method": {"name": "r²SCAN+rVV10, with Bader's analysis of the density", "program": "our DFT code", "known_error": "In our tests on over 100 crystals, our DFT code's and VASP's mean charges of an element differed by 0.01 e in the median, and by about 0.3 e at most, in perchlorates, where our DFT code's match a calculation with all the electrons."}, "notes": ["A Bader charge is not an oxidation state: in a salt it's usually smaller, and in an alloy it also counts how the atoms share the space.", "Our own script averages the atoms' charges, and gives any maximum of the density on a bond between two like atoms of a non-metal or metalloid to those atoms.", "Electrons between the atoms, as in an electride, count as an atom's unless the density has a maximum there.", "The values leave out spin–orbit coupling.", "The remaining notes are on the crystal's structure and ground state.", "r²SCAN+rVV10 puts Cu's and Ag's filled d levels too high, so such a compound's gap is typically 0.6 to 1.1 eV too narrow, and can close."], "values": {"mean_charges_e": {"Ag": 0.22, "Bi": 0.76, "Sb": 0.59, "Te": -0.45}, "mean_basin_volumes_Å3": {"Ag": 20.9, "Bi": 26.5, "Sb": 25.8, "Te": 33.4}}, "structure": {"cell": {"a": 7.376, "b": 4.357, "c": 7.538, "beta": 109.93}, "sites": [["Ag", "1a", 0, 0, 0], ["Ag", "1f", 0, 0.5, 0.5], ["Bi", "1e", 0.5, 0.5, 0], ["Sb", "1g", 0.5, 0, 0.5], ["Te", "2m", 0.2339, 0, 0.7407], ["Te", "2n", 0.2363, 0.5, 0.2494]], "relaxed_in": "r²SCAN+rVV10", "starting_structure": "a calculated one from the Alexandria database"}, "ground_state": {"method": "r²SCAN+rVV10", "program": "our DFT code", "energy_above_hull_meV_per_atom": 16, "magnetic_order": "none"}, "run_times": {"this_property": ["Our DFT code, r²SCAN+rVV10 single point with Bader charges (8 atoms, 384 k-points): 18 s on 16 vCPUs (AMD EPYC)."]}}